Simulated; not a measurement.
{"formula": "LiGdNiGe", "space_group": "F-43m", "property": "band gap", "method": {"name": "HSE06, without phonons or spin–orbit coupling", "program": "dft", "known_error": "In our tests on eight compounds of Cr, Fe, Co or Ni without moments, HSE06's gap was always wider than the measured one, by 0.5 to 2.3 eV, about as much as it lay above plain r²SCAN's."}, "notes": ["Whether the gap is direct is judged in the zone of the magnetic cell, which is twice as large as the crystal's primitive cell and folds its bands.", "HSE06 with spin–orbit coupling isn't set up here for magnets.", "The remaining notes are on the crystal's structure and ground state.", "r²SCAN can choose the wrong magnetic order, or give one to a crystal that really has none."], "values": {"band_gap_eV": 0.78, "gap_type": "indirect", "least_direct_gap_eV": 1.22, "band_gap_with_spin_orbit_eV": null}, "structure": {"cell": {"a": 6.312}, "sites": [["Li", "4a", 0, 0, 0], ["Gd", "4c", 0.25, 0.25, 0.25], ["Ni", "4b", 0.5, 0.5, 0.5], ["Ge", "4d", 0.75, 0.75, 0.75]], "relaxed_in": "r²SCAN", "starting_structure": "a calculated one from the Alexandria database"}, "ground_state": {"method": "r²SCAN", "program": "dft", "energy_above_hull_meV_per_atom": 79, "band_gap_eV": 0.69, "magnetic_order": "antiferromagnetic"}, "run_times": {"this_property": ["HSE06 single point with band energies (8 atoms, 64 k-points, bands at 8 k-points, spin-polarised): 38 s on 16 vCPUs (Intel Xeon).", "PBEsol+U single point (8 atoms, 25 k-points, spin-polarised): 6 s on 4 vCPUs (Intel Xeon).", "HSE06 single point (8 atoms, 64 k-points, spin-polarised): 19 s on 16 vCPUs (Intel Xeon).", "Together these used 16 vCPU-minutes."]}}